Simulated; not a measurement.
{"formula": "AgVP2Se6", "space_group": "P1", "property": "barrier to an ion's migration", "of": {"ion": "Ag", "charge": 1, "mechanism": "interstitial", "path": "the easiest that leads in all three directions"}, "method": {"name": "r²SCAN+rVV10 in a supercell, on paths from nudged elastic bands in the learned potential PET-OMat", "program": "The DFT code, with UPET 0.3.1 and ASE 3.30 for the paths", "known_error": "For insulators' own interstitials we have compared only four barriers with measurements, and plain r²SCAN was 0.2 to 0.4 eV too low for F in three fluorites, and 0.06 for Ag in AgBr; none of those tests was on a magnet."}, "notes": ["The barrier is the least energy, above the lowest form of one isolated interstitial, at which the hops that were found join into one network in three directions. The energy to make the interstitial, its binding to other defects, and zero-point motion are left out.", "The supercell has 80 atoms and repeats every 8.8 Å, with the crystal's lattice held. The interstitial is made by adding Ag⁺, against a uniform background charge, so no polaron goes with it.", "The potential's own figures and the hops' lengths come from structures that the learned potential PET-OMat relaxed and DFT didn't. The potential was trained on PBE, and has no notion of charge.", "The search follows a limited number of forms and hops, and can miss a lower path.", "Fixed settings of the search for hops, unless a run says otherwise: BFGS relaxes the defect's forms to 0.015 eV/Å or for 150 steps, whichever comes first. Each hop is first relaxed halfway along, in up to 5 of the roomiest ways past the atoms in between. Only hops that may bear on a barrier, and a few more, get a band, by one of those ways. Another way gets one only if its middle lies below that band's top, so a lower way can be missed. A band starts with 5 to 9 images between its ends, and has springs of 1 eV/Å² and the improved tangent. FIRE moves it to 0.3 eV/Å or for 25 steps, and then, with its top image climbing and looser limits for the others, to 0.04 eV/Å or for 80 steps. A band that passes a resting place is split there. A top image that hasn't settled is then moved on its own, by BFGS. A hop is given up if its ends relax to other places, if over 0.12 eV/Å is left on its top image, or if an atom jumps over 2.2 Å between images. In a larger cell BFGS relaxes each form and saddle to 0.01 eV/Å or for 110 steps, with a saddle kept from moving along its unstable mode, or along its band if none is found. It counts as lost there if its fastest atom's distance to one of its 4 nearest neighbours changes by over 0.3 Å. Any band still running 120 minutes into the search is stopped, and so is any relaxation at 180 minutes.", "Fixed settings of the denser bands in PET-OMat: up to 12 hops that still have no saddle, and may decide the easiest path or the barrier that was asked for, get such bands from two starts, and keep the lower. Those have 7 to 35 images between their ends, whatever number the run has set, and springs of 5 eV/Å². FIRE moves them whole for up to 250 steps, and only then do their top images climb, by BFGS. They are given up 220 minutes into the search, and in this potential the search's other two limits on time are 180 minutes longer than usual.", "Fixed settings of DFT's correction of a hop: it takes up to 10 quasi-Newton steps, which start from the potential's force constants and move no atom over 0.2 Å. They end once the next is predicted to change the energy by under 0.02 eV, or 0.06 after the last that is allowed, and that change is added. A saddle whose first forces reach 0.15 eV/Å (rms) is also tested by a step off it, if any step is left.", "The remaining notes are on the crystal's structure and ground state.", "Without a U, the gap in r²SCAN+rVV10 of a compound with moments on an open d shell can be several times too narrow.", "r²SCAN+rVV10 can choose the wrong magnetic order, or give one to a crystal that really has none."], "caution": "Some of these results are doubtful; see the notes after them.", "values": {"barrier_in_all_three_directions_eV": 0.59, "hops_calculated_in_DFT": [{"between": "form B and form H", "length_Å": 2.04, "saddle_above_the_lowest_form_eV": 0.4}, {"between": "form A and form G", "length_Å": 2.32, "saddle_above_the_lowest_form_eV": 0.43}, {"between": "form B and form F", "length_Å": 2.32, "saddle_above_the_lowest_form_eV": 0.44}, {"between": "form C and form H", "length_Å": 2.18, "saddle_above_the_lowest_form_eV": 0.45}, {"between": "form E and form G", "atoms_move_by_Å": [4.38, 1.54], "saddle_above_the_lowest_form_eV": 0.46}, {"between": "form E and form F", "atoms_move_in_step": false, "atoms_move_by_Å": [4.61, 1.47], "saddle_above_the_lowest_form_eV": 0.47}, {"between": "form A and form D", "length_Å": 2.58, "direction": "along [101]", "saddle_above_the_lowest_form_eV": 0.47}, {"between": "form B and form C", "length_Å": 2.58, "direction": "along [101]", "saddle_above_the_lowest_form_eV": 0.47}, {"between": "form D and form F", "length_Å": 2.27, "saddle_above_the_lowest_form_eV": 0.49}, {"between": "form C and form G", "length_Å": 2.26, "saddle_above_the_lowest_form_eV": 0.49}, {"between": "form B and form G", "length_Å": 5.62, "saddle_above_the_lowest_form_eV": 0.59}, {"between": "form C and form G", "length_Å": 5.55, "saddle_above_the_lowest_form_eV": 0.59}, {"between": "form A and form F", "length_Å": 5.61, "saddle_above_the_lowest_form_eV": 0.59}, {"between": "form D and form F", "length_Å": 5.56, "saddle_above_the_lowest_form_eV": 0.59}, {"between": "form E and form H", "atoms_move_by_Å": [4.9, 1.54], "saddle_above_the_lowest_form_eV": 0.59}, {"between": "form D and form H", "length_Å": 4.46, "saddle_above_the_lowest_form_eV": 0.63}], "energy_above_the_lowest_form_eV": {"form A": 0.0, "form B": 0.0, "form C": 0.04, "form D": 0.04, "form E": 0.1, "form H": 0.32}, "neighbours_of_the_moving_ion": {"at_the_limiting_saddle": "3 Se at 2.47 to 2.58 Å, 1 more Se at 3.13 Å and 2 P at 3.24 to 3.79 Å", "nearest_other_atom_there": "Se at 3.34 Å", "nearest_Se_there_had_they_not_moved": "2.06 to 2.22 Å"}, "by_the_learned_potential_alone": {"barrier_in_all_three_directions_without_size_correction_eV": 0.44, "energies_along_the_limiting_hop_without_size_correction_eV": [0.0, 0.14, 0.4, 0.37, 0.33, 0.39, 0.44, 0.39, 0.35, 0.39, 0.42, 0.35, 0.29], "limiting_hop_bows_by_Å": 1.3}}, "structure": {"cell": {"a": 6.313, "b": 6.318, "c": 7.022, "alpha": 81.91, "beta": 73.29, "gamma": 60.95}, "sites": [["Ag", "1a", 0, 0, 0], ["V", "1a", 0.6994, 0.7005, 0.9998], ["P", "1a", 0.3044, 0.3454, 0.1645], ["P", "1a", 0.3992, 0.3553, 0.8364], ["Se", "1a", 0.08, 0.3854, 0.7493], ["Se", "1a", 0.3068, 0.9992, 0.2553], ["Se", "1a", 0.4654, 0.6709, 0.7554], ["Se", "1a", 0.5928, 0.3883, 0.2455], ["Se", "1a", 0.7404, 0.0046, 0.7371], ["Se", "1a", 0.9214, 0.657, 0.2596]], "relaxed_in": "r²SCAN+rVV10", "starting_structure": "a measured one from the Crystallography Open Database"}, "ground_state": {"method": "r²SCAN+rVV10", "program": "dft", "energy_above_hull_meV_per_atom": 0, "magnetic_order": "ferromagnetic", "kind_of_order_is_decided_in_this_method": false}, "notes_on_the_results": {"notes": ["As the potential relaxes it in this supercell, without DFT, the interstitial can rest in several forms. Form A is at (0.14, 0.01, 0.62), with 4 Se at 2.61 to 2.64 Å, 4 P at 3.79 to 4.03 Å and 1 Ag at 2.88 Å. Form B, which is as low, is at (0.14, 0.01, 0.62), with 4 Se at 2.61 to 2.64 Å, 4 P at 3.80 to 4.03 Å and 1 Ag at 2.89 Å. Form C, which is 0.01 eV higher, is at (0.90, 0.02, 0.38), with 4 Se at 2.60 to 2.64 Å, 4 P at 3.82 to 4.00 Å and 1 Ag at 2.88 Å. Form D, which is 0.01 eV higher, is at (0.90, 0.02, 0.38), with 4 Se at 2.60 to 2.65 Å, 4 P at 3.83 to 4.00 Å and 1 Ag at 2.88 Å. Form E, which is 0.14 eV higher, is a pair of Ag atoms 3.00 Å apart, in place of one on a site of Ag. Form F, which is 0.29 eV higher, is at (0.53, 0.00, 0.50), with 6 Se at 2.62 to 3.02 Å and 2 P at 3.19 to 3.23 Å. Form G, which is 0.29 eV higher, is at (0.53, 0.00, 0.50), with 6 Se at 2.62 to 3.02 Å and 2 P at 3.19 to 3.24 Å. Form H, which is 0.32 eV higher, is at (0.18, 0.71, 0.50), with 6 Se at 2.67 to 2.90 Å and 2 P at 3.21 to 3.31 Å.", "The barrier isn't corrected for the strain between the defect and its periodic copies, which is often worth 0.1 eV. The potential's correction, from a cell of 320 atoms (19.3 Å), wasn't applied, since not every form and saddle could be followed into that cell.", "In the potential, and before any correction for the cell's size, the limiting hop has a resting place on the way, 0.11 eV below the saddle.", "The supercell's net moment is 16.0 μB with the interstitial at rest, and 16.0 at the saddle. Each was started from one pattern of spins, and other states of the spins or orbitals, which weren't searched, could shift the barrier.", "On the potential's interstitial and saddle, r²SCAN+rVV10 found forces of 0.10 eV/Å (rms). Relaxing them in r²SCAN+rVV10 moved atoms by up to 0.28 Å. That took 2 steps for the interstitial and 2 steps for the saddle.", "Of 34 candidate hops, the potential has a finished band for 20. The search dropped 12 of the 34 beforehand, for lying over about 5 eV halfway or for sliding to another resting place. With no correction for the cell's size, it has the limiting hop's top at 0.44 eV. The lowest hops that this calculation left to the potential are one from form B to form E, in which 2 atoms move together, by 1.54 and 1.10 Å, with its top at 0.14 eV; one from form C to form E, in which 2 atoms move together, by 1.47 and 1.03 Å, at 0.14 eV; one from form A to form D, in which 2 atoms move together, by 2.58 and 2.56 Å, at 0.15 eV. Those with no finished band include one from form B to form H, of 4.50 Å, whose roughly relaxed middle lies at 0.75 eV.", "The easiest path, which crosses the crystal along c, takes 0.45 eV, by a calculation that rests partly on structures which only the potential relaxed.", "To the potential this lattice is squeezed, with a mean pressure of 1.5 GPa, which can shift its own values. PET-OMat takes no spins as input, and learned mostly from parallel ones.", "In the supercell the potential has 0.40 eV for the saddle that limits its own easiest path, and on the same structures, with no atom moved, a second potential, MACE-MPA-0, has 0.43 eV.", "The remaining notes are on the crystal's structure and ground state.", "The crystal's relaxation began in space group C2 with 10 atoms in the primitive cell, and didn't keep that symmetry.", "The magnetic order is undecided, since an order that lay near or below parallel spins in rougher runs has no final run on this structure."]}, "run_times": {"this_property": ["The learned potential PET-OMat, relaxations and nudged elastic bands for an interstitial's hops, then single points of the smaller cell in MACE-MPA-0 (81 atoms, at least 20 paths, minima and saddles relaxed again with 321 atoms): 44 min on 16 vCPUs (AMD EPYC).", "The learned potential PET-OMat, finite-difference Hessian to precondition DFT's steps, 22 runs (81 atoms): 39 to 57 s each on 4 vCPUs (Intel Xeon), summing to 18 min.", "r²SCAN+rVV10 single point, 63 runs (81 atoms, 4 k-points, spin-polarised, charged cell): 47 s to 2.5 min each on 16 vCPUs, summing to 81 min.", "Together these used 34 vCPU-hours."]}}